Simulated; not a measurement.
{"formula": "Ba4Ta2O9", "space_group": "P6_3/m", "property": "surface energy and band edges", "of": {"face": "(1 0 -1 4)", "termination": "2 O, with O at 0.12 Å beneath it as cut"}, "method": {"name": "r²SCAN on a slab", "program": "dft"}, "notes": ["The cut parts a slightly buckled plane of atoms, and a face that ends in the whole plane can have very different values.", "The cut breaks 15.9 Ba–O (2.63 to 3.36 Å) and 3.7 Ta–O (2.15 Å) bonds per nm², for the two new faces together.", "The slab is bare and stoichiometric. A learned potential (PET-OMat) chose its cut and starting positions, from which r²SCAN relaxed it, with its middle held.", "The values leave out spin–orbit coupling.", "The remaining notes are on the crystal's structure and ground state.", "In a wide-gap oxide of Ti, V, Nb, Ta, Mo or W, the gap in r²SCAN is typically 0 to 15% below the measured edge of absorption, by our tests."], "caution": "Some of these results are doubtful; see the notes after them.", "values": {"surface_energy_J_per_m2": null, "ionisation_energy_eV": null, "electron_affinity_eV": null}, "structure": {"cell": {"a": 6.095, "c": 16.528}, "sites": [["Ba", "2a", 0, 0, 0.25], ["Ba", "2b", 0, 0, 0], ["Ba", "4f", "1/3", "2/3", 0.1336], ["Ta", "4f", "1/3", "2/3", 0.6596], ["O", "6h", 0.4738, 0.046, 0.25], ["O", "12i", 0.1089, 0.3562, 0.6084]], "relaxed_in": "r²SCAN", "starting_structure": "a calculated one from the Materials Project", "slab": {"atoms": 180, "thickness_A": 19.5, "surface_cell": {"a": 6.09, "b": 26.81, "gamma": 90.0}}}, "ground_state": {"method": "r²SCAN", "program": "dft", "energy_above_hull_meV_per_atom": 0, "magnetic_order": "none"}, "notes_on_the_results": {"notes": ["More than 3.5 Å below the face, neighbouring atoms move 0.5 Å against each other as the slab relaxes, so it may no longer be a piece of this crystal. So its figures are unreliable, and none is given as a value.", "The remaining notes are on the crystal's structure and ground state.", "The crystal's relaxation began in space group P2_1/c with 60 atoms in the primitive cell, and ended within 0.03 Å of the higher symmetry of space group P6_3/m."], "on_the_method": {"known_error": "None applies, since it gives no value."}}, "run_times": {"this_property": ["The learned potential PET-OMat, first guess at the structure, which DFT may not use (30 atoms): 10 s on 4 vCPUs (AMD EPYC).", "The learned potential PET-OMat, screening and relaxations of candidate slabs, 4 runs: from 3.3 min (at most 128 atoms, 1 face) to 12 min (at most 128 atoms, 11 faces) on 16 vCPUs, summing to 28 min.", "r²SCAN relaxation in a fixed cell, 6 runs (cell with vacuum): from 24 s (60 atoms, 3 k-points, 7 steps) to 3.9 min (180 atoms, 3 k-points, 12 steps) on 16 vCPUs (AMD EPYC), summing to 8.6 min.", "r²SCAN single point, 8 runs: from 18 s (60 atoms, 16 k-points) to 1.9 min (180 atoms, 4 k-points, cell with vacuum) on 16 vCPUs (AMD EPYC), summing to 6.5 min.", "r²SCAN single point, 3 runs: from 26 s (30 atoms, 32 k-points) to 36 s (60 atoms, 2 k-points, cell with vacuum) on 4 vCPUs (AMD EPYC), summing to 89 s.", "r²SCAN single point with band energies, 3 runs (cell with vacuum): from 2.3 min (90 atoms, 8 k-points, bands at 14 k-points) to 5.5 min (180 atoms, 4 k-points, bands at 11 k-points) on 16 vCPUs (AMD EPYC), summing to 11 min.", "r²SCAN single point with band energies, 2 runs (30 atoms, bands at 1 k-point): 15 s (18 k-points) and 16 s (32 k-points) on 4 vCPUs (AMD EPYC).", "HSE06 single point with band energies (30 atoms, 18 k-points, bands at 1 k-point): 34 s on 16 vCPUs (AMD EPYC).", "HSE06 single point, 2 runs (60 atoms, cell with vacuum): 64 s (2 k-points) and 80 s (4 k-points) on 16 vCPUs (AMD EPYC).", "Together these used 15 vCPU-hours.", "These runs were for 3 cuts of its faces together."]}}